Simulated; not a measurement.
{"material": "amorphous HfAl₂O₅", "defect": "Sn in place of Hf", "method": "These results are calculated by density functional theory, in the hybrid HSE06 unless a key names another functional. The film is modelled by 6 periodic cells, with no surface, which were chosen from 8 for a low energy and a wide gap. First the learned potential PET-MAD-S 1.6 quenched them from the melt at about 70 K/ps, with springs to keep hot anions from pairing. r²SCAN then aged each by keeping whichever of over 100 local disturbances lowered it, and r²SCAN+rVV10 relaxed it to zero stress. Plain r²SCAN then relaxed its atoms once more. Each site is a random Hf atom of a cell. The film only relaxes about the defect, and isn't melted or annealed with it, so an impurity that was there during growth may be bonded otherwise. Our plane-wave PAW DFT code relaxed each charge at fixed volume and spin, first in r²SCAN (500 eV) from distorted starts and from the neighbouring charges' structures, and then in HSE06 (450 eV) from the best of those, at the k-point (¼, ¼, ¼), with Γ too for the band edges. Spin–orbit coupling and zero-point motion are left out. Charged cells have Kumagai and Oba's correction, and vertical levels that of Gake et al., both in our own code, with the film's dielectric constants from perturbation theory in r²SCAN, at Γ in one to three of its cells.", "known_error": "In our tests, mostly on vacancies, H and main-group guests in oxides and nitrides, a site's thermodynamic level in HSE06 moved by 0.05 eV in VASP at the same structures (root mean square), by 0.2 in a cell four times as large, and by 0.2 with 60% more starts, which moved a mean of six sites by 0.1. Most hardly moved, and a few by 1 eV or more. Those starts moved HSE06's vertical levels by 0.4 eV, and formation energies in both HSE06 and r²SCAN by 0.2, apart from two sites in Si₃N₄. Where we compared them, HSE06's gaps of such cells lay from about 1.5 eV under measured ones (SiO₂ and AlN) to about 1 over (Nb₂O₅), so whether a level near an edge is in a real film's gap isn't settled.", "check_against_measurements": "In HSE06, eleven vertical levels in amorphous oxides were 0.9 eV from measured absorption, photoemission and detrapping energies (root mean square), which misses our bar of 0.6, though an absorption also has the attraction that these leave out. The error in a change was 1.2 eV, against 2.1 for predicting none. HSE06's thermodynamic levels in two silicate glasses failed against redox potentials in melts: under 80% of pairs were in order, and changes were worse than predicting none. A melt compensates each charge and these cells don't, and the errors follow the defect's charge, by about 1 eV for each unit.", "definitions": "A level is the Fermi level at which two relaxed charges are equal in energy, whatever barrier lies between them. A vertical level keeps the atoms of its first charge, and has no attraction between electron and hole. Each method's edges are its own highest filled and lowest empty levels of the same cell with nothing added. They can be tail states, and they and the film's own traps can lie on the miscoordinated atoms that a fast quench leaves. U is the level at which a charge gains an electron less that at which it loses one. It is given only at sites where every carrier is on or beside the defect, and the spin on the Sn changes in both steps with no bond between anions made or broken, so its mean needn't be the difference of the mean levels. A carrier counts as spread if under about half of it lies in a sphere of 15 atoms' volume. So small a cell can't hold a shallow, hydrogen-like state. A state with no unpaired electron is spin-restricted. Each method has its own state of each charge, which is the lowest that it found, except that one with a spread carrier has to be 0.7 eV lower to count, and one with a carrier trapped elsewhere 0.5 eV. Charges that weren't tried can be lower, as the film itself can trap further carriers. A bond is any contact within 0.45 Å of the covalent radii's sum that no third atom bridges at over 80°. Formation energies have the Fermi level at the method's own valence edge, and exchange atoms with grey Sn and hcp Hf. They leave out what the glass itself gained, where undoing the defect shows a gain. If the Sn held all the change, its formal valence would be the charge plus 4.", "charges_tried": ["+1", "0", "−1", "−2"], "sites": 6, "levels": [{"charges": "+1/0", "above_valence_edge_in_hse06_ev": {"mean": 0.92, "standard_deviation": 0.23, "sites": 6}, "below_conduction_edge_in_hse06_ev": {"mean": 4.81, "standard_deviation": 0.21, "sites": 6}, "above_valence_edge_by_site_in_hse06_ev": [1.17, 1.18, 0.8, 0.91, 0.58, 0.9], "above_valence_edge_where_all_carriers_are_on_or_beside_the_defect_in_hse06_ev": {"mean": 0.58, "sites": 1}, "above_valence_edge_in_r2scan_ev": {"mean": 0.21, "standard_deviation": 0.22, "sites": 6}, "notes_on_hse06": ["At 5 of the 6 sites a carrier lies mainly on the film's atoms beyond the defect's first neighbours at charge +1, in a trap that the film has anyway or that the defect made.", "At 1 of the 6 sites the spin changes on the atoms beside the Sn, and hardly on the Sn itself."]}, {"charges": "0/−1", "above_valence_edge_in_hse06_ev": {"mean": 4.31, "standard_deviation": 0.2, "sites": 6}, "below_conduction_edge_in_hse06_ev": {"mean": 1.42, "standard_deviation": 0.36, "sites": 6}, "above_valence_edge_by_site_in_hse06_ev": [4.13, 4.11, 4.5, 4.41, 4.18, 4.54], "above_valence_edge_in_r2scan_ev": {"mean": 3.46, "standard_deviation": 0.2, "sites": 6}}, {"charges": "−1/−2", "above_valence_edge_in_hse06_ev": {"mean": 3.58, "standard_deviation": 0.51, "sites": 6}, "below_conduction_edge_in_hse06_ev": {"mean": 2.15, "standard_deviation": 0.57, "sites": 6}, "above_valence_edge_by_site_in_hse06_ev": [3.85, 3.46, 2.61, 3.73, 3.78, 4.03], "above_valence_edge_in_r2scan_ev": {"mean": 2.8, "standard_deviation": 0.51, "sites": 6}}, {"charges": "0/−2", "above_valence_edge_in_hse06_ev": {"mean": 3.94, "standard_deviation": 0.25, "sites": 6}, "below_conduction_edge_in_hse06_ev": {"mean": 1.79, "standard_deviation": 0.38, "sites": 6}, "above_valence_edge_by_site_in_hse06_ev": [3.99, 3.79, 3.56, 4.07, 3.98, 4.29], "above_valence_edge_in_r2scan_ev": {"mean": 3.13, "standard_deviation": 0.25, "sites": 6}}], "vertical_levels": [{"from_charge": "+1", "to_charge": "0", "above_valence_edge_in_hse06_ev": {"mean": 2.24, "sites": 1}, "below_conduction_edge_in_hse06_ev": {"mean": 3.5, "sites": 1}, "above_valence_edge_by_site_in_hse06_ev": [null, null, null, null, 2.24, null], "notes_on_hse06": ["At 5 of the 6 sites there is no value, as a carrier lay away from the defect, the orbital nearest the gap wasn't the defect's, the changed state wasn't found on it, or a calculation failed. The mean leaves such sites out."]}, {"from_charge": "0", "to_charge": "−1", "above_valence_edge_in_hse06_ev": {"mean": 5.76, "standard_deviation": 0.04, "sites": 4}, "below_conduction_edge_in_hse06_ev": {"mean": 0.02, "standard_deviation": 0.22, "sites": 4}, "above_valence_edge_by_site_in_hse06_ev": [5.77, 5.7, null, null, 5.78, 5.78], "notes_on_hse06": ["At 2 of the 6 sites there is no value, as a carrier lay away from the defect, the orbital nearest the gap wasn't the defect's, the changed state wasn't found on it, or a calculation failed. The mean leaves such sites out.", "At 2 of the 6 sites it lies within the conduction band."]}, {"from_charge": "−1", "to_charge": "0", "above_valence_edge_in_hse06_ev": {"mean": 2.65, "standard_deviation": 0.17, "sites": 6}, "below_conduction_edge_in_hse06_ev": {"mean": 3.08, "standard_deviation": 0.32, "sites": 6}, "above_valence_edge_by_site_in_hse06_ev": [2.61, 2.44, 2.78, 2.62, 2.53, 2.9]}, {"from_charge": "−1", "to_charge": "−2", "above_valence_edge_in_hse06_ev": {"mean": 5.3, "standard_deviation": 0.12, "sites": 6}, "below_conduction_edge_in_hse06_ev": {"mean": 0.43, "standard_deviation": 0.28, "sites": 6}, "above_valence_edge_by_site_in_hse06_ev": [5.3, 5.17, 5.32, 5.4, 5.16, 5.46]}, {"from_charge": "−2", "to_charge": "−1", "above_valence_edge_in_hse06_ev": {"mean": 2.01, "standard_deviation": 0.54, "sites": 6}, "below_conduction_edge_in_hse06_ev": {"mean": 3.72, "standard_deviation": 0.57, "sites": 6}, "above_valence_edge_by_site_in_hse06_ev": [2.2, 2.11, 1.02, 1.85, 2.4, 2.48]}], "u_by_charge_in_hse06_ev": {"−1": {"mean": -0.73, "standard_deviation": 0.59, "sites": 6}}, "states_in_hse06": [{"charge": "+1", "sites_by_where_its_carriers_lie": {"some trapped elsewhere in the film": 5, "on or beside the defect": 1}, "sites_where_it_is_the_lowest_of_the_charges_tried_somewhere_in_the_gap": 6, "sites_by_unpaired_electrons": {"1": 6}, "sites_by_element_with_most_spin": {"O": 6}, "the_guests_spin_and_bonds_are_of": "the 1 of these sites with no carrier elsewhere", "spin_on_the_added_Sn_where_the_state_has_unpaired_electrons": {"mean": -0.01, "sites": 1}, "bonds_of_the_added_Sn": {"O": {"mean_number": 6.0, "mean_length_angstrom": 2.13}}, "formation_energy_in_r2scan_ev": {"mean": 6.01, "standard_deviation": 0.2, "sites": 6}}, {"charge": "0", "sites_where_it_is_the_lowest_of_the_charges_tried_somewhere_in_the_gap": 6, "sites_by_unpaired_electrons": {"0": 6}, "bonds_of_the_added_Sn": {"O": {"mean_number": 6.3, "mean_length_angstrom": 2.12}}, "formation_energy_in_r2scan_ev": {"mean": 6.22, "standard_deviation": 0.13, "sites": 6}}, {"charge": "−1", "sites_by_where_its_carriers_lie": {"on or beside the defect": 6}, "sites_where_it_is_the_lowest_of_the_charges_tried_somewhere_in_the_gap": 0, "sites_by_unpaired_electrons": {"1": 6}, "sites_by_element_with_most_spin": {"Sn": 6}, "spin_on_the_added_Sn_where_the_state_has_unpaired_electrons": {"mean": 0.42, "standard_deviation": 0.02, "sites": 6}, "bonds_of_the_added_Sn": {"O": {"mean_number": 5.3, "mean_length_angstrom": 2.19}}, "formation_energy_in_r2scan_ev": {"mean": 9.68, "standard_deviation": 0.21, "sites": 6}}, {"charge": "−2", "sites_by_where_its_carriers_lie": {"on or beside the defect": 6}, "sites_where_it_is_the_lowest_of_the_charges_tried_somewhere_in_the_gap": 6, "sites_by_unpaired_electrons": {"0": 6}, "bonds_of_the_added_Sn": {"O": {"mean_number": 4.2, "mean_length_angstrom": 2.26}, "Hf": {"mean_number": 0.2, "mean_length_angstrom": 3.24}}, "formation_energy_in_r2scan_ev": {"mean": 12.48, "standard_deviation": 0.47, "sites": 6}}], "film": {"cells": 6, "atoms_in_a_cell": {"Al": 28, "Hf": 14, "O": 70}, "atoms_of_all_its_cells_by_number_of_bonds_in_r2scan": {"Al": {"4": 67, "5": 84, "6": 17}, "Hf": {"5": 4, "6": 35, "7": 39, "8": 6}, "O": {"2": 12, "3": 315, "4": 93}}, "density_in_r2scan_rvv10_g_per_cm3": 5.79, "static_dielectric_constant_in_r2scan": 13.41, "electronic_dielectric_constant_in_r2scan": 3.41, "gap_in_hse06_ev": 5.73, "gap_in_r2scan_ev": 4.59, "cells_found_to_trap_one_hole_stably_with_nothing_added_in_hse06": "6 of 6", "level_of_that_hole_above_valence_edge_in_hse06_ev": {"mean": 0.83, "standard_deviation": 0.22, "sites": 6}, "cells_found_to_trap_one_electron_stably_with_nothing_added_in_hse06": "6 of 6", "level_of_that_electron_above_valence_edge_in_hse06_ev": {"mean": 5.22, "standard_deviation": 0.3, "sites": 6}}, "run_times": ["a batch of r²SCAN relaxations in our DFT code, 101 runs (112 atoms): 14 to 1,274 s each on 16 vCPUs (AMD EPYC, Intel Xeon).", "a batch of r²SCAN single points in our DFT code, 6 runs (112 atoms): 10 to 14 s each on 16 vCPUs (AMD EPYC).", "a batch of HSE06 relaxations in our DFT code, 36 runs (112 atoms): 83 to 2,198 s each on 16 vCPUs (AMD EPYC, Intel Xeon).", "a batch of HSE06 single points in our DFT code, 12 runs (112 atoms): 27 to 1,141 s each on 16 vCPUs (AMD EPYC)."]}